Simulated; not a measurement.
{"formula": "MgAg3Zn8", "space_group": "P3m1", "property": "electric field gradients and quadrupole couplings", "method": {"name": "r²SCAN", "program": "dft", "known_error": "In our tests on 74 crystals, 83 quadrupole couplings of various elements lay typically 10% from the measured ones, and within 25% four times in five, though small ones can be far off."}, "notes": ["The gradients are for atoms at rest. Vzz is the tensor's principal value of largest size. A coupling is the size of eQVzz/h, for the isotope's tabulated quadrupole moment Q (Stone, IAEA, INDC(NDS)-0833, 2021). A site's number counts its element's sites in the structure's order."], "caution": "Some of these results are doubtful; see the notes after them.", "values": {"sites": {"Mg": {"Vzz_1e21_V_per_m2": 0.09, "asymmetry": 0.0, "isotope": "25Mg", "quadrupole_coupling_size_MHz": 0.423, "highest_NQR_line_MHz": 0.127}, "Ag1": {"Vzz_1e21_V_per_m2": 1.5, "asymmetry": 0.0}, "Ag2": {"Vzz_1e21_V_per_m2": null}, "Ag3": {"Vzz_1e21_V_per_m2": 1.0, "asymmetry": 0.0}, "Zn1": {"Vzz_1e21_V_per_m2": -4.0, "asymmetry": 0.0, "Vzz_axis": "along c", "isotope": "67Zn", "quadrupole_coupling_size_MHz": 11.8, "highest_NQR_line_MHz": 3.54}, "Zn2": {"Vzz_1e21_V_per_m2": -2.52, "asymmetry": 0.0, "Vzz_axis": "along c", "isotope": "67Zn", "quadrupole_coupling_size_MHz": 7.43, "highest_NQR_line_MHz": 2.23}, "Zn3": {"Vzz_1e21_V_per_m2": -2.8, "asymmetry": 0.13, "Vzz_axis": "at right angles to c", "isotope": "67Zn", "quadrupole_coupling_size_MHz": 8.25, "highest_NQR_line_MHz": 2.47}, "Zn4": {"Vzz_1e21_V_per_m2": -3.79, "asymmetry": 0.3, "Vzz_axis": "at right angles to c", "isotope": "67Zn", "quadrupole_coupling_size_MHz": 11.2, "highest_NQR_line_MHz": 3.3}}}, "structure": {"cell": {"a": 5.046, "c": 8.285}, "sites": [["Mg", "1a", 0, 0, 0], ["Ag", "1a", 0, 0, 0.3718], ["Ag", "1b", "1/3", "2/3", 0.4995], ["Ag", "1b", "1/3", "2/3", 0.882], ["Zn", "1c", "2/3", "1/3", 0.4406], ["Zn", "1c", "2/3", "1/3", 0.9392], ["Zn", "3d", 0.497, 0.503, 0.1923], ["Zn", "3d", 0.8366, 0.1634, 0.6884]], "relaxed_in": "r²SCAN", "starting_structure": "a calculated one from the Alexandria database"}, "ground_state": {"method": "r²SCAN", "program": "dft", "energy_above_hull_meV_per_atom": 3, "magnetic_order": "none"}, "notes_on_the_results": {"notes": ["In 10²¹ V/m², Vzz comes out as +0.3 (asymmetry 0.00) at Ag2. That isn't given as a value, since it changes much with the k-points.", "At Mg, Ag1 and Ag3, a coarser mesh of k-points may change the gradient by up to a quarter, or by 0.04 × 10²¹ V/m² where it is small."]}, "run_times": {"this_property": ["r²SCAN single point with electric field gradients (12 atoms, 1,352 k-points): 23 s on 16 vCPUs (AMD EPYC).", "r²SCAN single point with electric field gradients (12 atoms, 576 k-points): 37 s on 4 vCPUs (AMD EPYC).", "Together these used 8.6 vCPU-minutes."]}}